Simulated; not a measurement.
{"series": "Core levels of the products of the adsorption of the compounds MMe3 on bare amorphous Al₂O₃", "what_changes": "the central atom M", "about": "These values are gathered from the members' own records, and the series may have further members that aren't given here. A pair of members is compared in the methods that have both. The methods disagree on it if two put it in opposite orders, each by more than any stated margin, and it's otherwise too close to tell if one is within that margin. Signs are counted likewise. A percentage is null where the mean size is within the margin. Agreement between methods doesn't show that they're right.", "quantities": [{"quantity": "shift of the named atom's line from the free molecule's, in eV", "methods_and_checks": ["Plane-wave PAW DFT in VASP 6.6.1, as the difference of total energies with and without a core hole, corrected on a surface for the hole's periodic images. Each functional takes the same structure, which r²SCAN+rVV10 in our DFT code relaxed, mostly from a learned potential's proposal. Each element's binding energies are tied to one measured line, so the functionals' agreement on their size shows little, and it's their changes between members that test them. The runs have a frozen core, and on our test molecules r²SCAN's 2p shifts of Al, Si, P and S were on average 6 to 7% larger than all-electron PySCF's, by up to 0.6 eV, and some metals' were off by as large a share or more. A small shift whose initial- and final-state parts nearly cancel can be off by a larger one. A member with unlike atoms of an element gives the sort that its note names. Unless the quantity names an element, that atom can be of another element from one member to the next, as the one that binds comes first. Outside metals each face has its own zero, its vacuum level, so a change of binding energy between faces includes that of their potentials, and spectra wouldn't show it as it stands. Members can differ in their site and coverage, and their own records have the known errors."], "members": [{"member": "AlMe3", "note": "2p3/2 of Al in C2H6Al, bonded to 2 C, and to 2 O of the surface; counted from free AlMe3's Al bonded to 3 C; its sort is unchecked against measurements", "r²SCAN": 0.7, "HSE06": 0.7, "PBEsol": 0.55}, {"member": "GaMe3", "note": "2p3/2 of Ga in C2H6Ga, bonded to 2 C, and to 2 O of the surface; counted from free GaMe3's Ga bonded to 3 C; its sort is unchecked against measurements", "r²SCAN": -0.26, "HSE06": -0.22, "PBEsol": -0.34}, {"member": "InMe3", "note": "3d5/2 of In in C2H6In, bonded to 2 C, and to 2 O of the surface; counted from free InMe3's In bonded to 3 C; its sort is unchecked against measurements", "r²SCAN": -0.04, "HSE06": -0.03, "PBEsol": -0.14}], "agreement": {"margin": 0.1, "all methods": {"on_each_member's_sign": {"agree": 2, "disagree": 0, "too_close_to_tell": 1}, "on_each_pair's_order": {"agree": 3, "disagree": 0}}, "HSE06 against r²SCAN": {"on_each_member's_sign": {"agree": 2, "disagree": 0, "too_close_to_tell": 1}, "on_each_pair's_order": {"agree": 3, "disagree": 0}, "mean_difference": 0.0167, "mean_absolute_difference_as_percent_of_the_mean_size": 5.0, "mean_absolute_difference_in_changes_between_members_as_percent_of_their_mean_size": 4.2}, "PBEsol against r²SCAN": {"on_each_member's_sign": {"agree": 2, "disagree": 0, "too_close_to_tell": 1}, "on_each_pair's_order": {"agree": 3, "disagree": 0}, "mean_difference": -0.11, "mean_absolute_difference_as_percent_of_the_mean_size": 33.0, "mean_absolute_difference_in_changes_between_members_as_percent_of_their_mean_size": 7.3}}}, {"quantity": "C 1s binding energy from the clean face's vacuum level, in eV", "methods_and_checks": ["Plane-wave PAW DFT in VASP 6.6.1, as the difference of total energies with and without a core hole, corrected on a surface for the hole's periodic images. Each functional takes the same structure, which r²SCAN+rVV10 in our DFT code relaxed, mostly from a learned potential's proposal. Each element's binding energies are tied to one measured line, so the functionals' agreement on their size shows little, and it's their changes between members that test them. The runs have a frozen core, and on our test molecules r²SCAN's 2p shifts of Al, Si, P and S were on average 6 to 7% larger than all-electron PySCF's, by up to 0.6 eV, and some metals' were off by as large a share or more. A small shift whose initial- and final-state parts nearly cancel can be off by a larger one. A member with unlike atoms of an element gives the sort that its note names. Unless the quantity names an element, that atom can be of another element from one member to the next, as the one that binds comes first. Outside metals each face has its own zero, its vacuum level, so a change of binding energy between faces includes that of their potentials, and spectra wouldn't show it as it stands. Members can differ in their site and coverage, and their own records have the known errors."], "members": [{"member": "AlMe3", "note": "1s of C in CH3, bonded to 3 H, and to Al of the surface; its sort is unchecked against measurements", "r²SCAN": 288.78, "HSE06": 288.83, "PBEsol": 288.87}, {"member": "GaMe3", "note": "1s of C in CH3, bonded to 3 H, and to Al of the surface; its sort is unchecked against measurements", "r²SCAN": 288.79, "HSE06": 288.84, "PBEsol": 288.89}, {"member": "InMe3", "note": "1s of C in CH3, bonded to 3 H, and to Al of the surface; its sort is unchecked against measurements", "r²SCAN": 289.02, "HSE06": 289.08, "PBEsol": 289.07}], "agreement": {"margin": 0.1, "all methods": {"on_each_member's_sign": {"agree": 3, "disagree": 0}, "on_each_pair's_order": {"agree": 2, "disagree": 0, "too_close_to_tell": 1}}, "HSE06 against r²SCAN": {"on_each_member's_sign": {"agree": 3, "disagree": 0}, "on_each_pair's_order": {"agree": 2, "disagree": 0, "too_close_to_tell": 1}, "mean_difference": 0.0533, "mean_absolute_difference_as_percent_of_the_mean_size": 0.0, "mean_absolute_difference_in_changes_between_members_as_percent_of_their_mean_size": 4.2}, "PBEsol against r²SCAN": {"on_each_member's_sign": {"agree": 3, "disagree": 0}, "on_each_pair's_order": {"agree": 2, "disagree": 0, "too_close_to_tell": 1}, "mean_difference": 0.08, "mean_absolute_difference_as_percent_of_the_mean_size": 0.0, "mean_absolute_difference_in_changes_between_members_as_percent_of_their_mean_size": 20.8}}}, {"quantity": "shift from the substrate's own line, of a surface atom that the species has changed, in eV", "methods_and_checks": ["Plane-wave PAW DFT in VASP 6.6.1, as the difference of total energies with and without a core hole, corrected on a surface for the hole's periodic images. Each functional takes the same structure, which r²SCAN+rVV10 in our DFT code relaxed, mostly from a learned potential's proposal. Each element's binding energies are tied to one measured line, so the functionals' agreement on their size shows little, and it's their changes between members that test them. The runs have a frozen core, and on our test molecules r²SCAN's 2p shifts of Al, Si, P and S were on average 6 to 7% larger than all-electron PySCF's, by up to 0.6 eV, and some metals' were off by as large a share or more. A small shift whose initial- and final-state parts nearly cancel can be off by a larger one. A member with unlike atoms of an element gives the sort that its note names. Unless the quantity names an element, that atom can be of another element from one member to the next, as the one that binds comes first. Outside metals each face has its own zero, its vacuum level, so a change of binding energy between faces includes that of their potentials, and spectra wouldn't show it as it stands. Members can differ in their site and coverage, and their own records have the known errors."], "members": [{"member": "AlMe3", "note": "1s of surface O bonded to 2 Al, and to Al of the species; its sort is unchecked against measurements", "r²SCAN": 0.42, "HSE06": 0.44, "PBEsol": 0.43}, {"member": "GaMe3", "note": "1s of surface O bonded to 2 Al, and to Ga of the species; its sort is unchecked against measurements", "r²SCAN": -0.67, "HSE06": -0.64, "PBEsol": -0.59}, {"member": "InMe3", "note": "1s of surface O bonded to 2 Al, and to In of the species; the mean of 1 at -0.88 and 1 at -0.41 in r²SCAN; its sort is unchecked against measurements", "r²SCAN": -0.64, "HSE06": -0.63, "PBEsol": -0.59}], "agreement": {"margin": 0.1, "all methods": {"on_each_member's_sign": {"agree": 3, "disagree": 0}, "on_each_pair's_order": {"agree": 2, "disagree": 0, "too_close_to_tell": 1}}, "HSE06 against r²SCAN": {"on_each_member's_sign": {"agree": 3, "disagree": 0}, "on_each_pair's_order": {"agree": 2, "disagree": 0, "too_close_to_tell": 1}, "mean_difference": 0.02, "mean_absolute_difference_as_percent_of_the_mean_size": 3.5, "mean_absolute_difference_in_changes_between_members_as_percent_of_their_mean_size": 1.8}, "PBEsol against r²SCAN": {"on_each_member's_sign": {"agree": 3, "disagree": 0}, "on_each_pair's_order": {"agree": 2, "disagree": 0, "too_close_to_tell": 1}, "mean_difference": 0.0467, "mean_absolute_difference_as_percent_of_the_mean_size": 8.1, "mean_absolute_difference_in_changes_between_members_as_percent_of_their_mean_size": 6.4}}}]}